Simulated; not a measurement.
{"formula": "LiAlH4", "space_group": "I4_1/a", "property": "band gap under pressure", "method": {"name": "r²SCAN+rVV10, from cells of slightly less and more volume with the shape and atoms relaxed, at 0 K", "program": "dft", "known_error": "In our tests of r²SCAN on nine mostly stiff crystals without moments, the gap's dE/d ln V was on average 1.0 eV from the measured one and its dE/dP 7 meV per GPa, though a soft crystal's error per GPa can be many times that."}, "notes": ["The remaining notes are on the crystal's structure and ground state.", "The gap in r²SCAN+rVV10 is typically 20 to 30% too narrow, by our tests."], "structure": {"origin_choice": 2, "cell": {"a": 4.545, "c": 10.203}, "sites": [["Li", "4a", 0, 0.25, 0.125], ["Al", "4b", 0, 0.25, 0.625], ["H", "16f", 0.1745, 0.0036, 0.292]], "relaxed_in": "r²SCAN+rVV10", "starting_structure": "a calculated one from the Materials Project"}, "values": {"gap_slope_with_pressure_meV_per_GPa": -74.8, "gap_slope_with_log_volume_eV": 1.93, "least_direct_gap_slope_with_log_volume_eV": 2.06, "hydrostatic_bulk_modulus_GPa": 25.7}, "ground_state": {"method": "r²SCAN+rVV10", "program": "dft", "energy_above_hull_meV_per_atom": 35, "band_gap_eV": 4.47, "magnetic_order": "none"}, "notes_on_the_results": {"notes": ["With 2% less and more volume (steps of 0.02 in ln V), and the shape and atoms relaxed, the pressure changes by +0.53 and −0.50 GPa, which is a bulk modulus of 25.7 GPa. Each 1% of volume changes a by 0.28% and c by 0.45%.", "The r²SCAN+rVV10 gap changes by −40 meV when squeezed and by +37 meV when stretched, so dE/d ln V is 1.93 eV and dE/dP is −74.8 meV per GPa.", "The least direct gap changes by −42 meV when squeezed and by +40 meV when stretched, so its dE/d ln V is 2.06 eV and its dE/dP is −80.2 meV per GPa.", "The remaining notes are on the crystal's structure and ground state.", "The crystal's relaxation began in space group C2/c with 12 atoms in the primitive cell, and ended within 0.03 Å of the higher symmetry of space group I4_1/a.", "The crystal lies 35 meV per atom above another structure of this formula, one from our own calculations in space group P2_1/c."]}, "run_times": {"this_property": ["r²SCAN+rVV10 relaxation in a fixed cell, 7 runs (12 atoms, 360 k-points): from 6 s (1 step) to 11 s (5 steps) on 16 vCPUs (AMD EPYC), summing to 62 s.", "r²SCAN+rVV10 single point with band energies, 2 runs (12 atoms, 75 k-points): 7 s (bands at 93 k-points) and 8 s (bands at 82 k-points) on 4 vCPUs (AMD EPYC).", "r²SCAN+rVV10 single point with band energies (12 atoms, 75 k-points, bands at 101 k-points): 4 s on 16 vCPUs (AMD EPYC).", "Together these used 19 vCPU-minutes."]}}